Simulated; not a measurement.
{"formula": "HfIrPdZn", "space_group": "I-4m2", "property": "orbital make-up of the electronic states", "method": {"name": "r²SCAN, with Löwdin's projections of the states", "program": "our DFT code", "known_error": "In our tests on 61 crystals, our DFT code and VASP agreed within 0.05 eV on a centre and 1 point on a share nine times in ten, but another choice of orbitals often changes a share by 10 to 60% of itself, and typically moves a centre by 0.1 eV, or by 0.3 for an early metal's d and 0.7 for a metal's p."}, "notes": ["Our DFT code projects the states on free atoms' orbitals, made orthogonal by Löwdin's method, and our own script averages over energy, so counts and shares are approximate.", "A shell's centre is the mean energy of the middle 80% of its filled states, over all its element's atoms, and its marks are the means around their 10% and 90% points. Its count includes its share of the bonds, so a formally empty shell has one too.", "In our tests against measurement (in arXiv:1505.05245 and arXiv:2007.11150), r²SCAN put the d states of Zn and Cd 1.6 to 3.2 eV too high.", "Energies are from the Fermi level, and states are counted down to −12 eV, or −17 for Hf 5d and Zn 3d. A shell may have gaps between its marks, so its centre is a mean and needn't be a level. Weight in a distant band can pull a mark far out, and the centre too.", "Densities of states are of both spins, and are converged to about 5%, except beside narrow peaks and in dips. Those at the Fermi level are averaged over about 0.1 eV, so beside a steep edge they take in its tail.", "The rest of the states lies in shells that aren't named, such as most elements' outer s, or in no orbital, as between the atoms. Most metals' empty p shells aren't projected on, so their neighbours' counts and shares take in part of that weight.", "These states are calculated without spin–orbit coupling, which would split Hf 5d and Ir 5d."], "values": {"filled_shells": {"Hf 5d": {"electrons_per_atom": 3.1, "centre_eV": -3.27, "lower_mark_eV": -6.3, "upper_mark_eV": -0.7}, "Ir 5d": {"electrons_per_atom": 8.2, "centre_eV": -2.92, "lower_mark_eV": -5.1, "upper_mark_eV": -1.6}, "Pd 4d": {"electrons_per_atom": 9.2, "centre_eV": -3.94, "lower_mark_eV": -5.5, "upper_mark_eV": -2.1}, "Zn 3d": {"electrons_per_atom": 9.9, "centre_eV": -7.48, "lower_mark_eV": -7.6, "upper_mark_eV": -6.8}}, "states_at_the_fermi_level_per_eV_per_atom": 0.27, "mean_states_per_eV_per_atom_in_ranges_from_the_fermi_level": {"−1.5 to 0 eV": 0.37, "−0.3 to 0 eV": 0.27, "0 to 0.3 eV": 0.29, "0 to 1.5 eV": 0.49}, "shares_at_the_fermi_level_percent": {"Hf 5d": 42, "Ir 5d": 16, "Pd 4d": 9, "Zn 3d": 1, "the rest": 32}, "states_at_the_fermi_level_per_eV_per_atom_of_its_element": {"Hf 5d": 0.45, "Ir 5d": 0.17, "Pd 4d": 0.096, "Zn 3d": 0.009}}, "structure": {"cell": {"a": 4.165, "c": 7.196}, "sites": [["Hf", "2a", 0, 0, 0], ["Ir", "2c", 0, 0.5, 0.25], ["Pd", "2d", 0, 0.5, 0.75], ["Zn", "2b", 0, 0, 0.5]], "relaxed_in": "r²SCAN", "starting_structure": "a calculated one from the Alexandria database"}, "ground_state": {"method": "r²SCAN", "program": "our DFT code", "energy_above_hull_meV_per_atom": 54, "magnetic_order": "none"}, "notes_on_the_results": {"notes": ["Within 1.5 eV of the Fermi level the density of states, per eV and atom and averaged over about 0.1 eV, is highest (1.01) at +1.15 eV. It stays above half of that from +0.98 to +1.33 eV. Within 1.5 eV of the Fermi level it is lowest (0.20) at the upper end of that range."]}, "run_times": {"this_property": ["Our DFT code, r²SCAN single point with density of states (4 atoms, 10×10×10 k-mesh, 18×18×18 k-mesh for the density of states): 48 s on 4 vCPUs (AMD EPYC)."]}}